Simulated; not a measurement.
{"formula": "MnNbF6", "space_group": "P-1", "property": "magnetic ordering temperature, exchange couplings and magnons", "method": {"name": "r²SCAN+U (U = 1.7 eV on Mn) fit to collinear orders' energies, with a classical Monte Carlo", "program": "The DFT code and UppASD 6.0.2", "known_error": "On oxides and fluorides with a U it was mostly too low, and came within a quarter of the measured ordering temperature for 7 of 9 in our first test but only 1 of 11 in a second, where it gave 0.1 to 2 times the measured one, and it was far too high for a ferromagnetic iodide."}, "notes": ["These values belong to the calculated collinear order, which may well not be the real one, and another order would have others.", "The couplings are from the energies of collinear orders, with the relaxed crystal held. 24 runs were made, in cells of up to 32 atoms. The k-meshes have 48 to 90 points.", "The magnons are from linear spin-wave theory without anisotropy.", "The Curie–Weiss temperature is much rougher than an ordering temperature, and can have the wrong sign where couplings compete.", "A coupling's neighbours are the number of such pairs that an atom of its first site has, on average.", "With a U the couplings and magnons may still be too strong. Classical spins order too low, which can hide that in the temperature.", "The remaining notes are on the crystal's structure and ground state.", "r²SCAN+U can choose the wrong magnetic order, or give one to a crystal that really has none."], "caution": "Some of these results are doubtful; see the notes after them.", "values": {"neel_temperature_K": 29, "mean_field_temperature_K": 45, "curie_weiss_temperature_K": -19, "model_keeps_the_order": true, "magnon_bandwidth_meV": 23, "fastest_magnon_speed_km_per_s": 1.4, "slowest_magnon_speed_km_per_s": 0.61, "mean_spins_with_what_they_induce_μB": {"Mn": 5.0, "Nb": 1.0}, "chief_couplings": [{"pair": "Mn–Nb", "distance_Å": 3.88, "neighbours": 2, "spins": "opposed", "J_meV": -2.66}, {"pair": "Mn–Nb", "distance_Å": 3.93, "neighbours": 2, "spins": "opposed", "J_meV": -2.71}, {"pair": "Mn–Nb", "distance_Å": 3.93, "neighbours": 2, "spins": "parallel", "J_meV": 0.43}, {"pair": "Mn–Mn", "distance_Å": 5.31, "neighbours": 2, "spins": "opposed", "J_meV": -0.13}, {"pair": "Mn–Mn", "distance_Å": 5.44, "neighbours": 2, "spins": "parallel", "J_meV": -0.28}, {"pair": "Mn–Mn", "distance_Å": 5.79, "neighbours": 2, "spins": "opposed", "J_meV": -0.12}]}, "structure": {"cell": {"a": 5.231, "b": 5.313, "c": 5.599, "alpha": 64.14, "beta": 64.56, "gamma": 62.1}, "sites": [["Mn", "1a", 0, 0, 0], ["Nb", "1h", 0.5, 0.5, 0.5], ["F", "2i", 0.1546, 0.3672, 0.7414], ["F", "2i", 0.2592, 0.8629, 0.2631], ["F", "2i", 0.3635, 0.7398, 0.7521]], "relaxed_in": "r²SCAN+U (U = 1.7 eV on Mn)", "starting_structure": "a measured one from the Crystallography Open Database"}, "ground_state": {"method": "r²SCAN+U", "program": "dft", "energy_above_hull_meV_per_atom": 0, "magnetic_order": "antiferromagnetic", "kind_of_order_is_decided_in_this_method": false}, "notes_on_the_results": {"notes": ["They are fitted to E = −Σ J e·e over pairs of unit vectors, so a positive J favours parallel spins. There are 16 couplings, out to 6.4 Å, which take in those of longer bonds. Of the couplings, 10 are too small to tell from none, and taken as none. The fit misses the energies by 0.10 meV per spin, where those energies span 12 meV per spin. With only 7 of the couplings it misses by 0.15, so the others may be standing in for something else, and the results are rough.", "All of one atom's couplings add up to: Mn +11.6, Nb +11.6 meV. In such a sum each counts as positive where it favours this order. In the model, parallel spins lie 11 meV per spin above this order, with the structure held.", "In the model this order is stable against every small turn, so no spiral, canting or other order lies lower.", "With the same couplings, quantum spins that all had one S would have mean-field and Curie–Weiss temperatures (S + 1)/S times as large as these classical ones. But the model's moments differ in size, and if the real spins do too, no such factor holds.", "The remaining notes are on the crystal's structure and ground state.", "The crystal's relaxation began in space group R-3 with 8 atoms in the primitive cell, and didn't keep that symmetry.", "The magnetic order is undecided, since the lowest states are too close to rank with confidence.", "The gap depends on the order: in r²SCAN+U and on the same k-points, another state, with a net moment of 4.0 μB per formula unit, has a gap that is 0.12 eV narrower.", "The crystal has moments on Nb, which has no U, and in our tests on such compounds the gap in r²SCAN+U was typically a third of HSE06's."]}, "run_times": {"this_property": ["r²SCAN+U single point, 24 runs (spin-polarised): from 9 s (16 atoms, 90 k-points) to 39 s (32 atoms, 48 k-points) on 16 vCPUs (AMD EPYC), summing to 8.8 min.", "UppASD, classical Heisenberg Monte Carlo temperature scan with the model's ground state and spin waves (4 spins and 18 couplings per cell, supercells of some thousands of spins): 17 s on 16 vCPUs (Intel Xeon).", "Together these used 2.4 vCPU-hours."]}}